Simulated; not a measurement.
{"formula": "KNaS2O7", "space_group": "P-1", "property": "relaxed structure and formation energy", "method": {"name": "r²SCAN", "program": "dft", "known_error": "On oxides and halides in our tests, it missed measured formation enthalpies by 0.07 eV per atom and volumes by 1% on average. Its competing phases and elements may have used any of our builds. Put on one zero, their energies agreed within 0.13 meV per atom in nine of ten, but about one magnetic run in fifty ended in another state."}, "notes": ["A learned potential took the relaxation's first steps, and DFT finished it. No distortion of lower symmetry was looked for, except any that an order of spins or orbitals brings, so the crystal may be unstable against one.", "The hull is built from a list of measured and predicted phases of these elements, in the same method. Most of those were relaxed by a learned potential and then loosely by DFT, which in a few left the potential's cell as it was.", "A label such as S1 counts that element's sites, in the structure's order.", "The formation energy is relative to bcc K, bcc Na, orthorhombic S₈ and O₂ molecules.", "Our list of phases has no other structure of this formula, so none was compared.", "The gap in r²SCAN is typically 20 to 30% too narrow, by our tests."], "structure": {"cell": {"a": 5.887, "b": 7.161, "c": 7.41, "alpha": 100.98, "beta": 90.63, "gamma": 95.45}, "sites": [["K", "2i", 0.2179, 0.2778, 0.4333], ["Na", "2i", 0.1952, 0.1516, 0.9003], ["S", "2i", 0.2808, 0.671, 0.9039], ["S", "2i", 0.2982, 0.7787, 0.3067], ["O", "2i", 0.1087, 0.8953, 0.3085], ["O", "2i", 0.1073, 0.8019, 0.8943], ["O", "2i", 0.2266, 0.4815, 0.7964], ["O", "2i", 0.2804, 0.6544, 0.4394], ["O", "2i", 0.2682, 0.6217, 0.1126], ["O", "2i", 0.4804, 0.1154, 0.6952], ["O", "2i", 0.4898, 0.2436, 0.1134]], "relaxed_in": "r²SCAN", "before_relaxation": {"source": "a calculated one from the Materials Project", "space_group": "P-1", "cell": {"a": 5.988, "b": 7.348, "c": 7.597, "alpha": 101.5, "beta": 90.13, "gamma": 94.4}, "sites": [["K", "2i", 0.2255, 0.2767, 0.4313], ["Na", "2i", 0.2081, 0.1443, 0.8979], ["S", "2i", 0.2757, 0.6739, 0.9019], ["S", "2i", 0.2837, 0.7749, 0.3026], ["O", "2i", 0.0975, 0.8937, 0.3055], ["O", "2i", 0.0993, 0.8005, 0.8925], ["O", "2i", 0.232, 0.4881, 0.7947], ["O", "2i", 0.2602, 0.649, 0.4281], ["O", "2i", 0.2612, 0.6237, 0.1074], ["O", "2i", 0.4968, 0.1236, 0.6927], ["O", "2i", 0.4998, 0.2387, 0.1125]]}}, "values": {"formation_energy_eV_per_atom": -1.783, "energy_above_hull_meV_per_atom": 0, "cohesive_energy_eV_per_atom": 4.3, "band_gap_eV": 6.29, "gap_is_direct": false, "least_direct_gap_eV": 6.34, "density_g_per_cm3": 2.59, "volume_Å3_per_atom": 13.87, "magnetic_order": "none", "dimensions_of_bonding": 3, "is_polar": false, "nearest_neighbours_Å": {"S–O": 1.44, "Na–O": 2.28, "K–O": 2.68}, "neighbours": {"K": "9 O at 2.68 to 3.14 Å [1 more O at 3.46 Å]", "Na": "6 O at 2.28 to 2.61 Å [NaO₆ octahedron, uneven bonds, angles 79 to 104°]", "S1 and S2": "4 O (3 at 1.44 to 1.46 and 1 at 1.64 to 1.65 Å)", "O1": "1 S at 1.45 Å, 1 Na at 2.31 Å and 2 K at 2.73 and 3.07 Å", "O2": "1 S at 1.46 Å, 2 Na at 2.36 and 2.50 Å and 1 K at 3.01 Å", "O3": "1 S at 1.44 Å, 1 Na at 2.61 Å and 1 K at 2.80 Å", "O4": "1 S at 1.45 Å and 3 K (1 at 2.68, 1 at 3.06 and 1 at 3.14 Å)", "O5": "2 S at 1.64 and 1.65 Å (126° apart)", "O6 and O7": "1 S at 1.45 Å, 1 Na at 2.28 to 2.29 Å and 1 K at 2.86 to 2.94 Å"}, "shortest_distances_of_other_pairs_Å": {"K–S": 3.52, "Na–Na": 3.54, "K–Na": 3.74}, "lowest_mixture_of_other_formulas": [{"formula": "K2S2O7", "space_group": "C2/c", "share_of_atoms": 0.5, "formation_energy_eV_per_atom": -1.808, "structure_is_from": "the Materials Project"}, {"formula": "Na2S2O7", "space_group": "P-1", "share_of_atoms": 0.5, "formation_energy_eV_per_atom": -1.748, "structure_is_from": "the Materials Project"}], "energy_above_that_mixture_meV_per_atom": -5}, "measured": ["Measured: volume 14.00 Å³/atom (diffraction)."], "notes_on_the_results": {"notes": ["Through its 6 O, Na shares an edge with 1 Na, and corners with 6 S. Through its 4 O, S1 shares corners with 4 Na and 1 S (S–O–S 126°). Through its 4 O, S2 shares corners with 2 Na and 1 S (S–O–S 126°). That count leaves out K.", "No moments survive from a start with parallel spins.", "The band gap is indirect, from the zone-boundary point k = (0, 0.5, 0) to Γ. The least direct gap lies at Γ. Here k is in the reciprocal axes of the conventional cell."]}, "run_times": {"relaxation_and_ground_state": ["The learned potential PET-MAD, first guess at the structure, which DFT may not use (22 atoms): 16 s on 4 vCPUs (AMD EPYC).", "r²SCAN single point, 2 runs (22 atoms): 10 s (36 k-points, spin-polarised) and 12 s (144 k-points) on 16 vCPUs (AMD EPYC).", "r²SCAN relaxation (22 atoms, 36 k-points, 9 steps): 16 s on 16 vCPUs (AMD EPYC).", "r²SCAN single point with band energies, 2 runs (22 atoms, 36 k-points): 7 s (bands at 29 k-points) and 29 s (bands at 145 k-points) on 16 vCPUs (AMD EPYC).", "Together these used 21 vCPU-minutes."]}}